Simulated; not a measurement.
{"formula": "Au6Zn", "space_group": "R-3m", "property": "relaxed structure and formation energy", "method": {"name": "r²SCAN", "program": "dft", "known_error": "On alloys and other crystals with few anions or none in our tests, it missed measured formation enthalpies by 0.05 eV per atom and volumes by 1.5% on average. Its competing phases and elements may have used any of our builds. Put on one zero, their energies agreed within 0.13 meV per atom in nine of ten, but about one magnetic run in fifty ended in another state."}, "notes": ["A learned potential took the relaxation's first steps, and DFT finished it. No distortion of lower symmetry was looked for, except any that an order of spins or orbitals brings, so the crystal may be unstable against one.", "The values with spin–orbit coupling rest on a further run, with no atom moved. All the others leave it out.", "The hull is built from a list of measured and predicted phases of these elements, in the same method. Most of those were relaxed by a learned potential and then loosely by DFT, which in a few left the potential's cell as it was.", "In our tests the cohesive energies of 22 transition metals missed by 0.4 eV per atom on average, and a compound carries its elements' errors in proportion.", "The states at the Fermi level are averaged over about 0.1 eV.", "A label such as Au1 counts that element's sites, in the structure's order.", "The formation energy is relative to fcc Au and hcp Zn.", "Our list of phases has no other structure of this formula, so none was compared."], "caution": "Some of these results are doubtful; see the notes after them.", "values": {"formation_energy_eV_per_atom": -0.042, "energy_above_hull_meV_per_atom": 43, "cohesive_energy_eV_per_atom": 3.19, "band_gap_eV": 0.0, "states_at_fermi_level_per_eV_per_atom": 0.28, "unenhanced_sommerfeld_coefficient_mJ_per_K2_per_mol_of_atoms": 0.65, "density_g_per_cm3": 17.27, "volume_Å3_per_atom": 17.14, "magnetic_order": "none", "formation_energy_with_spin_orbit_eV_per_atom": -0.044, "band_gap_with_spin_orbit_eV": 0.0, "states_at_fermi_level_with_spin_orbit_per_eV_per_atom": 0.29, "dimensions_of_bonding": 3, "is_polar": false, "nearest_neighbours_Å": {"Au–Zn": 2.74, "Au–Au": 2.76}, "neighbours": {"Au1": "1 Zn at 2.74 Å and 13 Au at 2.79 to 3.28 Å", "Au2": "11 Au at 2.76 to 3.24 Å and 3 Zn at 2.80 Å", "Au3": "11 Au (8 at 2.76 to 2.83 and 3 at 3.28 Å) and 3 Zn at 3.25 Å", "Zn": "14 Au (2 at 2.74, 6 at 2.80 and 6 at 3.25 Å)"}, "lowest_mixture_of_other_formulas": [{"formula": "Au3Zn", "space_group": "Cmce", "share_of_atoms": 0.571, "formation_energy_eV_per_atom": -0.149, "structure_is_from": "the Materials Project"}, {"formula": "Au", "share_of_atoms": 0.429}], "energy_above_that_mixture_meV_per_atom": 43}, "structure": {"cell": {"a": 4.596, "c": 19.675}, "sites": [["Au", "6c", 0, 0, 0.1394], ["Au", "6c", 0, 0, 0.2885], ["Au", "6c", 0, 0, 0.4289], ["Zn", "3a", 0, 0, 0]], "relaxed_in": "r²SCAN", "before_relaxation": {"source": "a calculated one from the Alexandria database", "space_group": "R-3m", "cell": {"a": 4.649, "c": 19.893}, "sites": [["Au", "6c", 0, 0, 0.1396], ["Au", "6c", 0, 0, 0.2882], ["Au", "6c", 0, 0, 0.4289], ["Zn", "3a", 0, 0, 0]]}}, "notes_on_the_results": {"notes": ["In a separate calculation of its elastic constants at 0 K, a strain lowered the structure's energy, so it came out mechanically unstable. These values are for it undistorted.", "The relaxed crystal is itself among the listed phases, one from Alexandria.", "No lower state came from starting with parallel spins."]}, "run_times": {"relaxation_and_ground_state": ["The learned potential PET-MAD, first guess at the structure, which DFT may not use (7 atoms): 14 s on 4 vCPUs (AMD EPYC).", "r²SCAN single point, 5 runs (7 atoms): from 7 s (320 k-points, light settings) to 15 s (864 k-points) on 4 vCPUs (AMD EPYC), summing to 51 s.", "r²SCAN relaxation (7 atoms, 320 k-points, 6 steps): 16 s on 4 vCPUs (AMD EPYC).", "r²SCAN relaxation (7 atoms, 864 k-points, 4 steps): 9 s on 16 vCPUs (AMD EPYC).", "r²SCAN single point with band energies (7 atoms, 392 k-points, bands at 168 k-points): 22 s on 4 vCPUs (AMD EPYC).", "r²SCAN single point with density of states (7 atoms, 196 k-points, 1,568-point k-mesh for the density of states): 18 s on 4 vCPUs (AMD EPYC).", "r²SCAN+SOC single point with density of states (7 atoms, 196 k-points, 1,568-point k-mesh for the density of states): 15 s on 16 vCPUs (AMD EPYC).", "Together these used 14 vCPU-minutes."]}}